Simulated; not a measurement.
{"formula": "BiOF", "space_group": "P4/nmm", "property": "infrared spectrum", "method": {"name": "r²SCAN, from the harmonic vibrations at Γ and the Born charges", "program": "dft", "known_error": "In our tests of r²SCAN on 200 measured infrared and Raman lines of 41 crystals, half of the frequencies were within 1.6% and nine in ten within 7%, soft ones worst, but no intensity was compared with a measurement."}, "notes": ["By symmetry, the optical modes are 2A1g + B1g + 3Eg, seen in Raman spectra alone; and 2A2u + 2Eu, seen in infrared spectra alone.", "The lines are at their harmonic, transverse frequencies, and a negative one is imaginary. Stability away from Γ wasn't calculated. Intensities are areas, averaged over directions and for a mole of the formula as it's written. A relative one has the largest as 100, and is null where symmetry forbids the line. Brackets give the direction of the field that is absorbed. Only the main shares of the kinetic energy are given. A line with no motion named may still stretch bonds.", "The values leave out spin–orbit coupling.", "The remaining notes are on the crystal's structure and ground state.", "With spin–orbit coupling a gap in r²SCAN is usually too narrow, so it needn't be nearer the real one than the gap without."], "caution": "Some of these results are doubtful; see the notes after them.", "values": {"infrared_active_lines": 4, "strongest_line_cm-1": 336, "its_intensity_km_per_mol": 809, "total_intensity_km_per_mol": 1967, "highest_polar_longitudinal_frequency_cm-1": 585, "lines": [{"frequency_cm-1": -18, "symmetry": "Eu (⊥ c)", "relative_intensity": 89, "raman_active": false, "kinetic_energy": "F 86%"}, {"frequency_cm-1": 40, "symmetry": "Eg", "relative_intensity": null, "raman_active": true, "kinetic_energy": "Bi 74%, F 26%"}, {"frequency_cm-1": 132, "symmetry": "Eg", "relative_intensity": null, "raman_active": true, "kinetic_energy": "F 74%, Bi 26%"}, {"frequency_cm-1": 157, "symmetry": "A2u (∥ c)", "relative_intensity": 37, "raman_active": false, "kinetic_energy": "F 86%"}, {"frequency_cm-1": 169, "symmetry": "A1g", "relative_intensity": null, "raman_active": true, "kinetic_energy": "Bi 79%, F 21%"}, {"frequency_cm-1": 234, "symmetry": "A1g", "relative_intensity": null, "raman_active": true, "kinetic_energy": "F 79%, Bi 21%"}, {"frequency_cm-1": 336, "symmetry": "Eu (⊥ c)", "relative_intensity": 100, "raman_active": false, "kinetic_energy": "O 90%", "motion": "stretches Bi–O"}, {"frequency_cm-1": 430, "symmetry": "B1g", "relative_intensity": null, "raman_active": true, "kinetic_energy": "O 100%", "motion": "stretches Bi–O"}, {"frequency_cm-1": 516, "symmetry": "Eg", "relative_intensity": null, "raman_active": true, "kinetic_energy": "O 100%", "motion": "stretches Bi–O"}, {"frequency_cm-1": 536, "symmetry": "A2u (∥ c)", "relative_intensity": 17, "raman_active": false, "kinetic_energy": "O 90%", "motion": "stretches Bi–O"}]}, "structure": {"origin_choice": 2, "cell": {"a": 3.741, "c": 6.217}, "sites": [["Bi", "2c", 0.25, 0.25, 0.2077], ["O", "2a", 0.75, 0.25, 0], ["F", "2c", 0.25, 0.25, 0.6531]], "relaxed_in": "r²SCAN", "starting_structure": "a measured one from the Crystallography Open Database"}, "ground_state": {"method": "r²SCAN", "program": "dft", "energy_above_hull_meV_per_atom": 0, "magnetic_order": "none"}, "notes_on_the_results": {"notes": ["The second strongest line, at 18i cm⁻¹, is 89% as strong as the strongest, so a small error could make them change places.", "The Born charges, as means over directions and each element's atoms, are 4.32 for Bi, −2.52 for O and −1.79 for F.", "The lowest vibration at Γ, at 18i cm⁻¹, is too near zero to tell whether the crystal would distort.", "The remaining notes are on the crystal's structure and ground state.", "Without spin–orbit coupling, a wide gap in r²SCAN of an oxide of Bi is typically within about 10% of the measured edge of absorption."]}, "run_times": {"this_property": ["r²SCAN DFPT Γ-point phonons, permittivity and Born charges with their ground state (6 atoms, 100 k-points, 400-point k-mesh for the field's response in a reduced basis): 63 s on 4 vCPUs (AMD EPYC)."]}}